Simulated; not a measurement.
{"formula": "CaPdP", "space_group": "I4_1md", "property": "Bader charges", "method": {"name": "r²SCAN, with Bader's analysis of the density", "program": "our DFT code", "known_error": "In our tests on over 100 crystals, our DFT code's and VASP's mean charges of an element differed by 0.01 e in the median, and by about 0.3 e at most, in perchlorates, where our DFT code's match a calculation with all the electrons."}, "notes": ["A Bader charge is not an oxidation state: in a salt it's usually smaller, and in an alloy it also counts how the atoms share the space.", "Our own script averages the atoms' charges, and gives any maximum of the density on a bond between two like atoms of a non-metal or metalloid to those atoms.", "Electrons between the atoms, as in an electride, count as an atom's unless the density has a maximum there."], "caution": "The crystal's structure or ground state is in some doubt; see the notes after the results.", "values": {"mean_charges_e": {"Ca": 1.45, "Pd": -0.59, "P": -0.85}, "mean_basin_volumes_Å3": {"Ca": 13.3, "Pd": 22.6, "P": 23.1}}, "structure": {"cell": {"a": 4.069, "c": 14.257}, "sites": [["Ca", "4a", 0, 0, 0], ["Pd", "4a", 0, 0, 0.4158], ["P", "4a", 0, 0, 0.5814]], "relaxed_in": "r²SCAN", "starting_structure": "a calculated one from the Alexandria database"}, "ground_state": {"method": "r²SCAN", "program": "our DFT code", "energy_above_hull_meV_per_atom": 5, "magnetic_order": "none"}, "notes_on_the_results": {"notes": ["The remaining notes are on the crystal's structure and ground state.", "The crystal lies 5 meV per atom above another structure of this formula, one built by analogy with a form of CaPtP, in space group Pmc2_1."]}, "run_times": {"this_property": ["Our DFT code, r²SCAN single point with Bader charges (6 atoms, 800 k-points): 18 s on 4 vCPUs (AMD EPYC)."]}}